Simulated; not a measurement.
{"formula": "SrYScTe4", "space_group": "P2/m", "property": "surface energy and band edges", "of": {"face": "(0 0 1)", "termination": "half a plane of Sr, with 2 Te at 2.04 Å beneath it as cut"}, "method": {"name": "r²SCAN+rVV10 on a slab, with HSE06 for the band edges that are marked so", "program": "dft", "known_error": "In our tests on ten faces, ionisation energies were on average 0.4 eV off in HSE06 and 0.8 in r²SCAN, and up to 1.1 and 1.7 too low (MgO), and seven faces' affinities 0.3 and 0.4 eV off on average, and up to 0.9 and 1.2; the surface energy is untested."}, "notes": ["The cut leaves half of one plane on each side, and a face that ends in a whole plane can have very different values.", "The cut breaks 9.4 Sr–Te (3.26 to 3.29 Å) bonds per nm², for the two new faces together.", "The slab is bare and stoichiometric. A learned potential (PET-OMat) chose its cut and starting positions, from which r²SCAN+rVV10 relaxed it, with its middle held. A reconstruction may have been missed.", "The remaining notes are on the crystal's structure and ground state.", "Without spin–orbit coupling, a narrow gap in r²SCAN+rVV10 of a compound of Sb, Te, Hg or Tl can be too wide as well as too narrow.", "With spin–orbit coupling a gap in r²SCAN+rVV10 is usually too narrow, so it needn't be nearer the real one than the gap without."], "values": {"surface_energy_J_per_m2": 0.55, "ionisation_energy_eV": 2.59, "electron_affinity_eV": 1.97, "ionisation_energy_hse06_eV": 2.75, "electron_affinity_hse06_eV": 1.73, "gap_at_face_eV": 0.62, "tensile_surface_stress_averaged_over_directions_N_per_m": -0.1, "outer_atoms_move_out_from_slab_middle_A": {"Sr": -0.41}}, "structure": {"cell": {"a": 7.324, "b": 4.351, "c": 7.895, "beta": 107.87}, "sites": [["Sr", "1a", 0, 0, 0], ["Y", "1f", 0, 0.5, 0.5], ["Sc", "1g", 0.5, 0, 0.5], ["Te", "2m", 0.2576, 0, 0.729], ["Te", "2n", 0.2764, 0.5, 0.2731]], "relaxed_in": "r²SCAN+rVV10", "starting_structure": "a calculated one, made by putting other elements into a structure from the Materials Project or the Crystallography Open Database and relaxing it with the learned potential PET-OMat", "slab": {"atoms": 42, "thickness_A": 22.5, "surface_cell": {"a": 7.32, "b": 8.7, "gamma": 90.0}}}, "ground_state": {"method": "r²SCAN+rVV10", "program": "dft", "energy_above_hull_meV_per_atom": 36, "magnetic_order": "none"}, "notes_on_the_results": {"notes": ["The values leave out spin–orbit coupling, which takes the crystal's gap from 0.62 to 0.36 eV, and can move both band edges."]}, "run_times": {"this_property": ["The learned potential PET-OMat, first guess at the structure, which DFT may not use (7 atoms): 8 s on 4 vCPUs (Intel Xeon).", "The learned potential PET-OMat, screening and relaxations of candidate slabs, 4 runs (at most 128 atoms): from 53 s (1 face) to 3.9 min (13 faces) on 16 vCPUs, summing to 7.0 min.", "r²SCAN+rVV10 relaxation in a fixed cell, 6 runs (cell with vacuum): from 23 s (28 atoms, 9 k-points, 5 steps) to 47 s (42 atoms, 12 k-points, 4 steps) on 16 vCPUs (AMD EPYC), summing to 3.2 min.", "r²SCAN+rVV10 single point, 14 runs: from 9 s (28 atoms, 4 k-points, cell with vacuum) to 60 s (28 atoms, 91 k-points, cell with vacuum) on 16 vCPUs, summing to 6.4 min.", "r²SCAN+rVV10 single point, 2 runs (7 atoms): 10 s (168 k-points) and 13 s (176 k-points) on 4 vCPUs (AMD EPYC).", "r²SCAN+rVV10 single point with band energies, 3 runs (42 atoms, 16 k-points, cell with vacuum): from 61 s (bands at 16 k-points) to 73 s (bands at 17 k-points) on 16 vCPUs (AMD EPYC), summing to 3.2 min.", "r²SCAN+rVV10 single point with band energies, 2 runs (7 atoms, bands at 1 k-point): 6 s (72 k-points) and 6 s (80 k-points) on 4 vCPUs (AMD EPYC).", "HSE06 single point with band energies (7 atoms, 72 k-points, bands at 1 k-point): 16 s on 16 vCPUs (AMD EPYC).", "HSE06 single point, 3 runs (28 atoms, cell with vacuum): from 51 s (4 k-points) to 2.6 min (6 k-points) on 16 vCPUs, summing to 5.0 min.", "Together these used 6.7 vCPU-hours.", "These runs were for 4 cuts of its faces together."]}}